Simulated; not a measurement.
{"formula": "ZnInGaO4", "space_group": "R3m", "property": "point defect", "of": {"defect": "Mn on Ga's site"}, "method": {"name": "r²SCAN supercell at one k-point, searched from several starting structures in PBEsol, relaxed in VASP, given its energies by single points in our DFT code, corrected for its size, and set against HSE06's band edges, with VASP's changes of energy in a larger supercell of 175 atoms", "program": "VASP 6.6.1 for the supercells' structures, with our DFT code for their energies, our DFT code for the band edges and the permittivity, and pydefect 0.10.1 for the correction", "known_error": "Twenty-nine levels of Ti to Cu, nearly all in tetrahedral semiconductors, were 0.2 eV from measured ones on average, but both in gaps of over 3.5 eV were 0.8 too high; formation energies were 0.5 eV off for Schottky and Frenkel pairs, nearly all in halides, and a like calculation of neutral oxygen vacancies was 0.8 eV off; those tests had no larger supercell. This method failed a later check on 3d metals on a host atom's site, though it would have passed without the cases in Ge. It missed 8 of 35 measured levels, and we allowed at most a fifth. With each missed one put at a band edge, it was off by 19% of the gap on average, and a guess of mid-gap by 23%. That leaves out 10 more, which it hadn't been run for. Of the 19 in hosts other than Ge it missed 1, and was off by 10%, against that guess's 24%. All those tests but the oxygen vacancies' had VASP's energies for the supercells, and not our DFT code's. The cells weren't relaxed again in our DFT code, which would usually change the energies only slightly. A capture's relaxation and emission peak are more sensitive to that."}, "notes": ["Charges from +4 to 0 were calculated, in a supercell of 63 atoms whose images lie 9.9 Å apart. There, at one mean-value k-point, away from Γ, VASP relaxed 29 defect structures with PBEsol, and then, with r²SCAN, the best at each charge that the defect held. A relaxation stops, often at its first step in the second functional, once it is predicted to gain under 4 meV more in the first or 8 meV in the second, and that gain is counted. One that runs out of steps may have up to 50 meV left. The size correction (after Kumagai and Oba) uses a static permittivity of 9.4 to 13.0 by axis.", "The remaining notes are on the crystal's structure and ground state.", "The gap of an oxide of Zn, Cd, In or tetravalent Sn in r²SCAN is often half the real one."], "structure": {"cell": {"a": 3.311, "c": 25.764}, "sites": [["Zn", "3a", 0, 0, 0], ["In", "3a", 0, 0, 0.2157], ["Ga", "3a", 0, 0, 0.4316], ["O", "3a", 0, 0, 0.0977], ["O", "3a", 0, 0, 0.3553], ["O", "3a", 0, 0, 0.5074], ["O", "3a", 0, 0, 0.9235]], "relaxed_in": "r²SCAN", "starting_structure": "a calculated one from the Materials Project"}, "values": {"host_band_gap_eV": 3.01, "stable_charges": [2, 1, 0], "further_charges_may_be_stable": true, "transition_levels": [{"charges": "+2/+1", "above_valence_band_eV": 0.46, "below_conduction_band_eV": 2.55}, {"charges": "+1/0", "above_valence_band_eV": 1.08, "below_conduction_band_eV": 1.93}], "formation_energy_with_fermi_level_at_valence_band_top_eV": {"+4": -0.75, "+2": -1.55, "+1": -1.09, "0": -0.02}, "formation_energy_with_fermi_level_in_mid_gap_eV": -0.02, "growth_for_these_energies": {"favours_the_defect": "most", "chemical_potentials_from_elements_at_0_K_eV": {"Mn": -1.04, "Ga": -1.11}, "in_equilibrium_with": ["the phases into which the crystal would decompose, in its place", "solid ZnGa₂O₄ from the Materials Project", "solid ZnMn₂O₄ from the Materials Project"]}, "unpaired_electrons": {"+2": 2, "+1": 3, "0": 4}, "capture_of_a_carrier": {"charge_before": 1, "captures": "electron", "zero_phonon_line_eV": 1.93, "relaxation_energy_eV": 0.98, "mean_phonon_energy_meV": 75, "huang_rhys_factor": 13.2, "classical_barrier_to_nonradiative_capture_eV": 0.23, "emission_peak_if_radiative_eV": 0.95, "emission_width_at_300_K_eV": 0.67}}, "ground_state": {"method": "r²SCAN", "program": "our DFT code", "energy_above_hull_meV_per_atom": 22, "magnetic_order": "none"}, "notes_on_the_results": {"notes": ["Aligned by the mean electrostatic potential, HSE06's valence-band top lies 0.96 eV below r²SCAN's, and its conduction-band bottom 0.29 eV above r²SCAN's, whose gap is 1.76 eV with the supercell's settings. Unless it is said below, a deep level stays put while those edges move, so its depth changes by that edge's shift.", "The formation energies and levels are from single points in our DFT code with r²SCAN, at the same k-point, on the structures that VASP relaxed: the perfect cell's and the defect's at charges of +4, +2, +1 and 0. The elements' energies are our DFT code's too, as the chemical potentials are. The structures, the spins, the orbitals that decide which states count, the changes in the larger supercell and the relaxation that follows a capture are VASP's. So are r²SCAN's own gap and band edges above, and the energy by which the perfect crystal traps a carrier, which therefore compares only roughly with the energies here. Any other structure's energy is VASP's, plus the two codes' difference at the nearest of those charges.", "With r²SCAN, VASP also relaxed the states that are stable or nearly so in a larger supercell, of 175 atoms whose images lie 12.8 Å apart, and corrected them likewise. That changed their energies by +0.05 eV at +2, +0.05 eV at +1 and +0.01 eV at 0. The results include those changes, while the structures, the relaxation that follows a capture and any other state's energy are the first cell's. Counting from the valence-band top, the first cell alone gave (+2/+1) at 0.46 eV; (+1/0) at 1.11 eV.", "At a charge of +2, with two unpaired electrons and 89% of the atoms' spin on one Mn, it has 5 O at 1.76 to 1.93 Å, where Ga had 5 O at 1.91 to 1.97 Å. At a charge of +1, with three unpaired electrons and 94% of the atoms' spin on one Mn, it has 5 O at 1.83 to 1.91 Å, where Ga had 5 O at 1.91 to 1.97 Å. At a charge of 0, with four unpaired electrons and 94% of the atoms' spin on one Mn, it has 5 O at 1.91 to 1.97 Å, where Ga had 5 O at 1.91 to 1.97 Å.", "These energies put the crystal 22 meV per atom above its competing phases of other formulas, which is within the functional's error, so it is taken as level with them, which narrows the chemical potentials' range or fixes them.", "At a charge of +1 the defect can capture an electron from the conduction-band bottom, which frees 1.93 eV. The atoms then move, by 1.7 amu^½ Å in mass-weighted distance, and give 0.98 eV to phonons, so the emission peaks at 0.95 eV. Of that relaxation, 0.30 eV is the correction for the cell's size, mostly for the ions' polarisation beyond it. The motion and its forces are only those within the cell. By the forces that set off that motion, the phonons' mean energy is 75 meV, and so the Huang–Rhys factor is 13. That makes the band 0.64 eV wide at half its height in the cold, and 0.67 eV at 300 K. The two states' parabolas cross 0.23 eV up, which is the classical barrier to capture without light. Any error in HSE06's gap passes into these energies. Stiff modes rule the phonons' mean energy, so the Huang–Rhys factor is a lower bound. This isn't the light of a transition within Mn's own d or f shells, which wasn't calculated. In our tests in GaN, this method's emission peaks were 0.15 to 0.9 eV too low.", "Where Mn has a partly filled d or f shell, its levels are less sure, since r²SCAN misplaces such a shell. At a charge of +4 a state with four unpaired electrons lay lowest in PBEsol, but had some of its charge in a band. So the one that was kept, with no unpaired electrons, may be an excited state, and that charge more stable than it seems. No run was made at a negative charge, since the search stops where PBEsol shows no level of the defect's own for more electrons, so such a state isn't ruled out.", "O₂ is taken as no richer than at 1000 K and 1 bar, and all else is at 0 K. With the Fermi level less than 1.09 eV above the valence-band top its energy is below zero, so it would form until it had pushed the Fermi level back. When neutral it costs about nothing, so it mixes freely with the host.", "At a charge of +4, where it isn't stable, the last carriers may be the band's own, which only so small a cell holds near the defect. The size correction reaches 2.4 eV in the first supercell, so the energy at a charge of +4 is less sure. The level (+2/+1) lies inside r²SCAN's own valence band, and would leave the gap if it moved with that edge to HSE06's. By this method, the last hole at a charge of +2 is bound hardly more deeply, if at all, than one that traps itself in the perfect crystal, which gains perhaps 0.25 eV with its self-interaction avoided. So it may belong or pass to the host, and that charge may not be stable. Only the nearest neighbours are listed, so longer bonds may be left out. HSE06 often makes so wide a gap too narrow, by a few tenths of an eV or, in the widest, by over 2 eV, so levels may lie further from one edge or both than is given, and one just inside the true gap may be missed. The edges' error also passes into the formation energies of charged states, and of those with a shallow or localised carrier.", "The functionals r²SCAN and HSE06 agree that this defect can turn positive (a donor level), but not on its charges: in r²SCAN it is stable at a charge of +2, +1 and 0; in HSE06 at +1 and 0. A level counts here however deep it is, and needn't dope the crystal. Further charges may be stable in each. The defect has no settled list of charges in DD-RSH-CAM. The one level that can be compared is (+1/0): r²SCAN and HSE06 put it 36% and 13% of the way up their gaps, and differ by 23% of the gap. Levels that aren't settled in DD-RSH-CAM are left out of this comparison, and the functionals may differ more on those. These results aren't independent: each hybrid starts from r²SCAN's structures and spins and tries no other charge, and r²SCAN takes HSE06's band edges. The programs differ too, since r²SCAN's energies are our DFT code's and a hybrid's are VASP's, which can account for part of any disagreement. In r²SCAN, the two programs put this defect's levels up to 0.06 eV apart, or 1.9% of the gap."]}, "run_times": {"this_property": ["Our DFT code, r²SCAN single point, 6 runs: from 4 s (7 atoms, 121 k-points) to 37 s (63 atoms, 1 k-point, spin-polarised) on 4 vCPUs, summing to 2.5 min.", "Our DFT code, HSE06 single point with band energies (7 atoms, 121 k-points, bands at 3 k-points): 31 s on 16 vCPUs (AMD EPYC).", "Our DFT code, r²SCAN single point with band energies (7 atoms, 432 k-points, bands at 4 k-points): 5 s on 4 vCPUs (AMD EPYC).", "Our DFT code, r²SCAN DFPT Γ-point phonons, permittivity and Born charges with their ground state (7 atoms, 256 k-points, further k-points of its own for the field's response): 15 s on 16 vCPUs (AMD EPYC).", "pydefect, finite-size charge corrections, 29 runs: 2 to 3 s each on 4 vCPUs (Intel Xeon), summing to 59 s.", "Its runs, timed or not, include those on the perfect crystal, and any on an element, but not those behind its hull of competing phases."]}}